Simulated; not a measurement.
{"formula": "SeO2", "space_group": "P4_2/mbc", "property": "Bader charges", "method": {"name": "r²SCAN+rVV10, with Bader's analysis of the density", "program": "our DFT code", "known_error": "In our tests on over 100 crystals, our DFT code's and VASP's mean charges of an element differed by 0.01 e in the median, and by about 0.3 e at most, in perchlorates, where our DFT code's match a calculation with all the electrons."}, "notes": ["Sites are numbered by element in the order of the structure's list, and are given only where an element's atoms differ by 0.05 e or more.", "A Bader charge is not an oxidation state: in a salt it's usually smaller, and in an alloy it also counts how the atoms share the space.", "Our own script averages the atoms' charges, and gives any maximum of the density on a bond between two like atoms of a non-metal or metalloid to those atoms.", "The remaining notes are on the crystal's structure and ground state.", "The gap in r²SCAN+rVV10 is typically 20 to 30% too narrow, by our tests."], "values": {"mean_charges_e": {"Se": 2.1, "O": -1.05}, "charges_of_unlike_sites_e": {"O1": -1.01, "O2": -1.09}, "mean_basin_volumes_Å3": {"Se": 14.1, "O": 14.7}}, "structure": {"cell": {"a": 8.283, "c": 5.065}, "sites": [["Se", "8h", 0.1352, 0.207, 0], ["O", "8g", 0.3622, 0.8622, 0.25], ["O", "8h", 0.0586, 0.8278, 0]], "relaxed_in": "r²SCAN+rVV10", "starting_structure": "a measured one from the Crystallography Open Database"}, "ground_state": {"method": "r²SCAN+rVV10", "program": "our DFT code", "energy_above_hull_meV_per_atom": 0, "magnetic_order": "none"}, "run_times": {"this_property": ["Our DFT code, r²SCAN+rVV10 single point with Bader charges (24 atoms, 128 k-points): 12 s on 16 vCPUs (AMD EPYC)."]}}